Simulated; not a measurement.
{"formula": "Gd3TaO7", "space_group": "Cmcm", "property": "band gap and magnetic moments under pressure", "method": {"name": "r²SCAN, from cells of slightly less and more volume with the shape and atoms relaxed, at 0 K", "program": "dft", "known_error": "In our tests of r²SCAN on nine mostly stiff crystals without moments, the gap's dE/d ln V was on average 1.0 eV from the measured one and its dE/dP 7 meV per GPa, though a soft crystal's error per GPa can be many times that, and those tests say nothing of a magnet's slopes."}, "notes": ["The slopes leave out spin–orbit coupling, which can change them.", "The remaining notes are on the crystal's structure and ground state.", "In a wide-gap oxide of Ti, V, Nb, Ta, Mo or W, the gap in r²SCAN is typically 0 to 15% below the measured edge of absorption, by our tests.", "r²SCAN can choose the wrong magnetic order, or give one to a crystal that really has none."], "caution": "The crystal's structure or ground state is in some doubt; see the notes after the results.", "structure": {"cell": {"a": 10.703, "b": 7.371, "c": 7.545}, "sites": [["Gd", "4a", 0, 0, 0], ["Gd", "8g", 0.2288, 0.2904, 0.25], ["Ta", "4b", 0, 0.5, 0], ["O", "4c", 0, 0.4255, 0.25], ["O", "8g", 0.1317, 0.0221, 0.25], ["O", "16h", 0.128, 0.3094, 0.5353]], "relaxed_in": "r²SCAN", "starting_structure": "a calculated one from the Materials Project"}, "values": {"gap_slope_with_pressure_meV_per_GPa": -14.2, "gap_slope_with_log_volume_eV": 2.04, "least_direct_gap_slope_with_log_volume_eV": 3.04, "log_moment_slope_with_log_volume": 0.02, "hydrostatic_bulk_modulus_GPa": 144}, "ground_state": {"method": "r²SCAN", "program": "dft", "energy_above_hull_meV_per_atom": 14, "band_gap_eV": 3.57, "band_gap_with_spin_orbit_eV": 3.54, "magnetic_order": "ferrimagnetic", "kind_of_order_is_decided_in_this_method": false}, "notes_on_the_results": {"notes": ["With 2% less and more volume (steps of 0.02 in ln V), and the shape and atoms relaxed, in the same magnetic order, the pressure changes by +2.98 and −2.77 GPa, which is a bulk modulus of 144 GPa. Each 1% of volume changes a by 0.21%, b by 0.51% and c by 0.28%.", "The r²SCAN gap changes by −44 meV when squeezed and by +38 meV when stretched, so dE/d ln V is 2.04 eV and dE/dP is −14.2 meV per GPa.", "The least direct gap changes by −64 meV when squeezed and by +58 meV when stretched, so its dE/d ln V is 3.04 eV and its dE/dP is −21.2 meV per GPa.", "The integral of the spin density's size, which is 1.92 μB per atom, changes by −0.03% when squeezed and by +0.03% when stretched, so d ln m/d ln V is 0.02. The net moment doesn't change.", "The remaining notes are on the crystal's structure and ground state.", "The crystal lies 14 meV per atom above another structure of this formula, one from the Materials Project in space group C222_1.", "The magnetic order is undecided, since the lowest states are too close to rank with confidence.", "The gap depends on the order: in r²SCAN and on the same k-points, another state, with opposed spins and no net moment, has a gap that is 0.25 eV wider."]}, "run_times": {"this_property": ["r²SCAN relaxation in a fixed cell, 6 runs (22 atoms, 128 k-points, spin-polarised): from 26 s (2 steps) to 70 s (4 steps) on 16 vCPUs (AMD EPYC), summing to 4.4 min.", "r²SCAN single point with band energies, 3 runs (22 atoms, 128 k-points, spin-polarised): from 23 s (bands at 36 k-points) to 31 s (bands at 37 k-points) on 16 vCPUs (AMD EPYC), summing to 85 s.", "Together these used 93 vCPU-minutes."]}}